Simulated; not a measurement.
{"formula": "ZnCr2S4", "space_group": "Fd-3m", "property": "the optical frequencies, with the atoms that move in each", "method": {"name": "lattice dynamics at Γ, starting from the crystal as relaxed in PBE", "program": "our DFT code", "run_in": "PBE", "as_run": ["Our DFT code calculated the vibrations at Γ by perturbation theory in PBE, for the relaxed crystal, in its magnetic order and averaged over that order's domains."], "in_general": "The harmonic frequencies at the zone centre of the primitive cell are calculated in the ground state's own method and magnetic order, for a metal or an insulator. They leave out the longitudinal shift, anharmonicity and the rest of the zone, so they can't show that a crystal is stable. Against 15 or more crystals' measurements, r²SCAN's and HSE06's highest frequency was typically 2 or 3% off, more if soft. Our DFT code gives the force constants, or VASP the forces on displaced atoms, from which our own scripts take them. The scripts impose the crystal's symmetry and the acoustic sum rule, and find the modes."}, "notes": ["Our DFT code calculated the vibrations at Γ by perturbation theory in PBE, for the relaxed crystal, in its magnetic order and averaged over that order's domains."], "structure": {"origin_choice": 2, "cell": {"a": 10.011}, "sites": [["Zn", "8a", 0.125, 0.125, 0.125], ["Cr", "16d", 0.5, 0.5, 0.5], ["S", "32e", 0.2602, 0.2602, 0.2602]], "relaxed_in": "PBE", "starting_structure": "a measured one from the Crystallography Open Database"}, "values": {"lowest_optical_vibration_at_Γ_in_cm⁻¹": 115, "highest_vibration_at_Γ_without_the_longitudinal_shift_in_cm⁻¹": 371}, "notes_on_the_results": {"notes": ["Optical vibrations at Γ in cm⁻¹, each with the element that has the largest share of its kinetic energy: 115 (×3, 47% Zn), 127 (×3, 88% Zn), 135 (×3, 57% Cr), 192 (×2, 78% Cr), 232 (×3, 51% Cr), 237 (×3, 100% S), 249 (×2, 100% S), 266 (81% Cr), 280 (×3, 95% S), 293 (×3, 57% S), 297 (×2, 78% S), 317 (×3, 51% Cr), 334 (×3, 93% S), 360 (×3, 63% S), 364 (81% S), 371 (100% S). In a polar crystal these are the transverse frequencies.", "Each element's frequency in cm⁻¹, if one of its atoms moved in every primitive cell, all in step, with the other atoms held, as a root mean square over sites and directions: Zn 159, Cr 242 and S 278. The root mean square of all the frequencies at Γ, with the three acoustic ones as zero, is 254 cm⁻¹."]}, "run_times": {"this_calculation": ["Our DFT code, PBE DFPT Γ-point phonons with their ground state (28 atoms, 54 k-points, spin-polarised): 34 min on 16 vCPUs (AMD EPYC)."]}}